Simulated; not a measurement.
{"formula": "(C2H5N4)(NO3)", "space_group": "Cc", "property": "band gap under pressure", "method": {"name": "r²SCAN+rVV10, from cells of slightly less and more volume with the shape and atoms relaxed, at 0 K", "program": "dft", "known_error": "In our tests of r²SCAN on nine mostly stiff crystals without moments, the gap's dE/d ln V was on average 1.0 eV from the measured one and its dE/dP 7 meV per GPa, though a soft crystal's error per GPa can be many times that."}, "notes": ["Its molecules, chains or layers are only weakly bound to one another, so the modulus, and any slope per GPa, is rough.", "The remaining notes are on the crystal's structure and ground state.", "In a crystal of molecules, the gap in r²SCAN+rVV10 was typically 35 to 45% narrower than by G₀W₀ in our tests."], "caution": "Some of these results are doubtful; see the notes after them.", "values": {"gap_slope_with_pressure_meV_per_GPa": -43.8, "gap_slope_with_log_volume_eV": 0.76, "least_direct_gap_slope_with_log_volume_eV": 0.51, "hydrostatic_bulk_modulus_GPa": 17.3}, "structure": {"cell": {"a": 9.526, "b": 5.01, "c": 11.626, "beta": 97.23}, "sites": [["C", "4a", 0, 0.1442, 0], ["C", "4a", 0.1917, 0.1788, 0.9176], ["H", "4a", 0.05, 0.4863, 0.1042], ["H", "4a", 0.109, 0.2516, 0.315], ["H", "4a", 0.2683, 0.1394, 0.8591], ["H", "4a", 0.3981, 0.419, 0.5218], ["H", "4a", 0.4518, 0.3916, 0.7864], ["O", "4a", 0.3012, 0.3041, 0.2653], ["O", "4a", 0.3134, 0.0664, 0.6692], ["O", "4a", 0.4904, 0.212, 0.1876], ["N", "4a", 0.023, 0.185, 0.3512], ["N", "4a", 0.0708, 0.0338, 0.9196], ["N", "4a", 0.0776, 0.3461, 0.0437], ["N", "4a", 0.1982, 0.3705, 0.9943], ["N", "4a", 0.3667, 0.1476, 0.2069]], "relaxed_in": "r²SCAN+rVV10", "starting_structure": "a measured one from the Crystallography Open Database"}, "ground_state": {"method": "r²SCAN+rVV10", "program": "dft", "energy_above_hull_meV_per_atom": 498, "band_gap_eV": 4.0, "magnetic_order": "none"}, "notes_on_the_results": {"notes": ["With 2% less and more volume (steps of 0.02 in ln V), and the shape and atoms relaxed, the pressure changes by +0.37 and −0.32 GPa, which is a bulk modulus of 17.3 GPa. Each 1% of volume changes a by 0.18%, b by 0.71% and c by 0.08%, and the angles too.", "The r²SCAN+rVV10 gap changes by −16 meV when squeezed and by +14 meV when stretched, so dE/d ln V is 0.76 eV and dE/dP is −43.8 meV per GPa.", "The least direct gap changes by −11 meV when squeezed and by +10 meV when stretched, so its dE/d ln V is 0.51 eV and its dE/dP is −29.3 meV per GPa.", "A slope of under 1 eV in the volume is within the method's error, so even its sign is unsure.", "The remaining notes are on the crystal's structure and ground state.", "Its volume ends 8% smaller than in the measured structure from which it began. The calculation leaves out thermal and zero-point expansion."]}, "run_times": {"this_property": ["r²SCAN+rVV10 relaxation in a fixed cell, 7 runs (30 atoms, 160 k-points): from 14 s (1 step) to 90 s (8 steps) on 16 vCPUs, summing to 4.5 min.", "r²SCAN+rVV10 single point with band energies, 3 runs (30 atoms): from 7 s (50 k-points, bands at 36 k-points) to 9 s (36 k-points, bands at 51 k-points) on 16 vCPUs, summing to 25 s.", "Together these used 78 vCPU-minutes."]}}